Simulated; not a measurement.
{"formula": "Ba3MnSb2O9", "space_group": "C2/c", "property": "phonon spectrum", "method": {"name": "harmonic phonons by finite displacements in r²SCAN+U", "program": "The DFT code for the forces and phonopy 4.13 for the interpolation, with our own scripts for the force constants and sums", "known_error": "In our tests of r²SCAN on magnetic insulators, mostly with a U, the highest optical frequency at Γ, without any longitudinal shift, was typically 1% from the measured one and at worst 35% (17 crystals), and the entropy, which lacks the spins' part, up to 22% too low (4)."}, "notes": ["The force constants are from frozen waves at 6 distinct wavevectors, on a superlattice that is at least 11 Å across.", "The LO–TO splitting is from Born charges and ε∞ found by perturbation theory with PBEsol+U, on the crystal as relaxed in PBEsol+U, with a U of 3.9 eV on Mn, so the longitudinal modes and the highest frequency are less sure than the rest.", "The sums over the modes are given whether or not the crystal survives to each temperature, and leave out anharmonicity, thermal expansion and the spins' part.", "An instability between the calculated wavevectors could be missed, as could a weak one to a uniform strain.", "The Debye temperature is that of a Debye spectrum with the same mean frequency, and can lie far from the usual one, which rests on the sound waves.", "The dispersion's lines are in the reciprocal axes of the conventional cell, and run from Γ up to the wave that doubles the primitive cell. A point with * is interpolated, which is least sure for the lowest branches, and can make a real mode imaginary. At ζ = 0 the longitudinal modes have their shift for that direction.", "Wavevectors q are in the reciprocal axes of the conventional cell. After ≡ comes the shortest equivalent one.", "The values leave out spin–orbit coupling.", "The remaining notes are on the crystal's structure and ground state.", "In our tests on oxides of divalent Mn or Ni, the gap in r²SCAN with a U was mostly too narrow, by up to 1.8 eV.", "r²SCAN+U can choose the wrong magnetic order, or give one to a crystal that really has none."], "caution": "The crystal's structure or ground state is in some doubt; see the notes after the results.", "values": {"has_imaginary_modes": false, "highest_frequency_cm-1": 738, "optical_frequencies_at_gamma_cm-1": [29, 35, 47, 48, 49, 52, 60, 76, 80, 86, 88, 88, 92, 96, 97, 98, 99, 104, 105, 106, 109, 109, 110, 115, 119, 119, 120, 141, 160, 160, 169, 181, 186, 188, 201, 202, 205, 207, 209, 212, 220, 224, 229, 235, 236, 269, 275, 277, 279, 283, 294, 299, 302, 305, 312, 313, 365, 381, 383, 384, 384, 388, 401, 412, 413, 418, 418, 481, 482, 482, 483, 501, 576, 602, 603, 625, 625, 626, 627, 651, 651, 652, 652, 691, 722, 726, 730], "frequencies_at_zone_boundary_cm-1": {"q = (0, 0, 1/2)": [25, 25, 28, 28, 48, 48, 58, 58, 64, 64, 65, 65, 81, 81, 86, 86, 94, 94, 100, 100, 103, 103, 105, 105, 115, 115, 117, 117, 133, 133, 146, 146, 170, 170, 177, 177, 199, 199, 204, 204, 214, 214, 224, 224, 227, 227, 230, 230, 273, 273, 278, 278, 290, 290, 307, 307, 311, 311, 372, 372, 382, 382, 385, 385, 397, 397, 413, 413, 418, 418, 481, 481, 483, 483, 576, 576, 602, 602, 626, 626, 626, 626, 652, 652, 652, 652, 719, 719, 729, 729], "q = (1, 0, 0) ≡ (0, 1, 0)": [57, 66, 68, 68, 71, 71, 72, 73, 81, 83, 83, 86, 87, 88, 90, 92, 99, 104, 106, 112, 119, 123, 127, 134, 134, 139, 139, 142, 157, 161, 164, 166, 181, 186, 191, 194, 200, 200, 203, 208, 221, 227, 230, 235, 238, 248, 250, 255, 259, 263, 268, 272, 275, 284, 289, 305, 318, 325, 331, 347, 367, 372, 388, 392, 417, 422, 442, 443, 444, 448, 470, 477, 485, 494, 531, 535, 589, 589, 626, 627, 652, 653, 658, 660, 674, 689, 694, 709, 731, 738], "q = (1/2, 1/2, 0)": [59, 63, 65, 68, 69, 73, 73, 75, 80, 80, 81, 83, 89, 91, 94, 96, 98, 104, 108, 112, 114, 119, 122, 132, 133, 136, 136, 147, 155, 164, 164, 166, 181, 185, 188, 190, 197, 201, 204, 207, 225, 228, 234, 238, 239, 248, 251, 255, 257, 258, 267, 271, 280, 283, 288, 305, 318, 326, 331, 348, 368, 374, 388, 391, 415, 419, 442, 443, 447, 451, 473, 477, 480, 490, 534, 538, 589, 589, 625, 627, 652, 653, 657, 660, 674, 690, 694, 710, 729, 736], "q = (1/2, 1/2, 1/2)": [62, 62, 66, 68, 69, 69, 74, 74, 78, 81, 81, 82, 88, 91, 95, 96, 98, 99, 104, 106, 120, 122, 126, 127, 137, 143, 145, 145, 154, 157, 160, 166, 177, 178, 194, 195, 196, 200, 205, 206, 228, 230, 232, 235, 240, 246, 255, 256, 258, 260, 263, 264, 293, 294, 295, 298, 301, 307, 354, 359, 361, 368, 389, 389, 417, 417, 442, 443, 448, 450, 476, 477, 482, 485, 535, 537, 589, 589, 626, 626, 652, 653, 658, 659, 679, 679, 704, 704, 733, 733], "q = (1, 0, 1/2) ≡ (0, 1, 1/2)": [64, 64, 69, 69, 69, 69, 72, 72, 81, 81, 84, 84, 87, 87, 92, 92, 99, 99, 105, 105, 124, 124, 132, 132, 143, 143, 145, 145, 150, 150, 169, 169, 176, 176, 194, 194, 199, 199, 208, 208, 223, 223, 232, 232, 242, 242, 257, 257, 258, 258, 268, 268, 293, 293, 299, 299, 300, 300, 356, 356, 363, 363, 390, 390, 419, 419, 443, 443, 446, 446, 474, 474, 488, 488, 533, 533, 589, 589, 626, 626, 653, 653, 659, 659, 679, 679, 704, 704, 735, 735]}, "dispersion_cm-1": {"(ζ, 0, 0)": {"ζ = 0": [0, 0, 0, 29, 35, 47, 48, 49, 52, 60, 76, 81, 86, 88, 88, 92, 96, 97, 98, 101, 104, 106, 108, 109, 110, 112, 115, 119, 119, 141, 150, 160, 160, 169, 181, 186, 190, 201, 202, 205, 207, 212, 218, 224, 229, 235, 236, 244, 269, 275, 277, 279, 293, 299, 302, 303, 305, 312, 313, 365, 381, 383, 384, 388, 401, 412, 413, 418, 419, 426, 481, 482, 483, 492, 506, 576, 602, 603, 625, 625, 627, 627, 651, 652, 652, 691, 706, 722, 726, 730], "ζ = 1/2*": [56, 67, 68, 69, 71, 72, 75, 75, 81, 84, 86, 90, 90, 95, 96, 98, 104, 107, 108, 110, 114, 120, 128, 129, 132, 135, 137, 138, 152, 152, 166, 167, 176, 177, 185, 190, 204, 206, 207, 215, 221, 226, 232, 234, 237, 244, 255, 257, 261, 262, 266, 275, 276, 280, 295, 308, 319, 321, 329, 345, 362, 371, 397, 397, 417, 422, 438, 440, 446, 446, 474, 476, 481, 492, 533, 535, 589, 589, 633, 633, 645, 645, 656, 658, 683, 685, 702, 705, 729, 735], "ζ = 1": [57, 66, 68, 68, 71, 71, 72, 73, 81, 83, 83, 86, 87, 88, 90, 92, 99, 104, 106, 112, 119, 123, 127, 134, 134, 139, 139, 142, 157, 161, 164, 166, 181, 186, 191, 194, 200, 200, 203, 208, 221, 227, 230, 235, 238, 248, 250, 255, 259, 263, 268, 272, 275, 284, 289, 305, 318, 325, 331, 347, 367, 372, 388, 392, 417, 422, 442, 443, 444, 448, 470, 477, 485, 494, 531, 535, 589, 589, 626, 627, 652, 653, 658, 660, 674, 689, 694, 709, 731, 738]}, "(0, ζ, 0)": {"ζ = 0": [0, 0, 0, 29, 35, 47, 48, 49, 52, 60, 76, 80, 86, 88, 88, 92, 96, 98, 99, 99, 104, 105, 106, 109, 109, 112, 119, 119, 120, 141, 150, 160, 160, 169, 183, 186, 188, 201, 202, 205, 207, 209, 220, 224, 229, 235, 236, 243, 269, 275, 277, 283, 294, 298, 299, 302, 305, 312, 313, 365, 381, 384, 384, 388, 400, 412, 413, 418, 418, 425, 481, 482, 483, 497, 501, 576, 602, 603, 625, 625, 627, 627, 651, 652, 652, 691, 707, 722, 726, 730], "ζ = 1/2*": [38, 44, 57, 61, 65, 67, 70, 73, 77, 80, 83, 84, 86, 91, 92, 94, 95, 97, 100, 104, 105, 111, 113, 115, 120, 127, 131, 135, 140, 145, 152, 162, 176, 179, 181, 191, 195, 199, 206, 207, 210, 217, 227, 232, 237, 238, 240, 243, 267, 272, 274, 279, 280, 284, 299, 310, 311, 318, 321, 358, 358, 382, 385, 388, 416, 420, 425, 429, 433, 435, 478, 481, 492, 506, 514, 529, 597, 598, 625, 627, 640, 643, 652, 653, 674, 687, 703, 711, 729, 735], "ζ = 1": [57, 66, 68, 68, 71, 71, 72, 73, 81, 83, 83, 86, 87, 88, 90, 92, 99, 104, 106, 112, 119, 123, 127, 134, 134, 139, 139, 142, 157, 161, 164, 166, 181, 186, 191, 194, 200, 200, 203, 208, 221, 227, 230, 235, 238, 248, 250, 255, 259, 263, 268, 272, 275, 284, 289, 305, 318, 325, 331, 347, 367, 372, 388, 392, 417, 422, 442, 443, 444, 448, 470, 477, 485, 494, 531, 535, 589, 589, 626, 627, 652, 653, 658, 660, 674, 689, 694, 709, 731, 738]}, "(0, 0, ζ)": {"ζ = 0": [0, 0, 0, 29, 35, 47, 48, 49, 52, 60, 76, 80, 86, 88, 92, 96, 97, 98, 98, 104, 105, 106, 109, 109, 110, 114, 115, 119, 119, 129, 141, 160, 160, 169, 181, 186, 188, 201, 202, 205, 207, 210, 212, 224, 229, 235, 236, 237, 269, 275, 277, 279, 284, 299, 302, 305, 312, 313, 365, 381, 381, 383, 384, 386, 388, 401, 412, 413, 418, 419, 481, 482, 483, 484, 569, 576, 602, 603, 625, 625, 627, 627, 651, 651, 652, 652, 713, 722, 726, 730], "ζ = 1/4*": [10, 13, 33, 35, 40, 42, 45, 51, 56, 60, 77, 81, 85, 85, 88, 88, 94, 96, 99, 100, 104, 104, 105, 106, 115, 115, 115, 118, 130, 131, 138, 156, 163, 171, 178, 185, 196, 200, 200, 204, 205, 217, 217, 225, 228, 230, 233, 234, 270, 276, 277, 281, 282, 296, 304, 306, 311, 313, 368, 377, 381, 383, 384, 385, 392, 400, 412, 413, 418, 418, 481, 481, 483, 483, 572, 577, 602, 603, 625, 625, 626, 626, 651, 651, 652, 652, 715, 721, 727, 730], "ζ = 1/2": [25, 25, 28, 28, 48, 48, 58, 58, 64, 64, 65, 65, 81, 81, 86, 86, 94, 94, 100, 100, 103, 103, 105, 105, 115, 115, 117, 117, 133, 133, 146, 146, 170, 170, 177, 177, 199, 199, 204, 204, 214, 214, 224, 224, 227, 227, 230, 230, 273, 273, 278, 278, 290, 290, 307, 307, 311, 311, 372, 372, 382, 382, 385, 385, 397, 397, 413, 413, 418, 418, 481, 481, 483, 483, 576, 576, 602, 602, 626, 626, 626, 626, 652, 652, 652, 652, 719, 719, 729, 729]}}, "density_of_states": {"bin_width_cm-1": 40, "percent_of_modes": [0, 10, 15, 9, 7, 10, 7, 6, 2, 4, 5, 4, 3, 2, 2, 3, 5, 4, 2]}, "mean_frequency_cm-1": 295, "mean_frequency_by_element_cm-1": {"Ba": 93, "Mn": 202, "Sb": 241, "O": 386}, "debye_temperature_of_the_mean_frequency_K": 567, "widest_gap_cm-1": 22, "branch_groups": [{"branches": 70, "range_cm-1": [0, 451], "kinetic_energy_percent": {"O": 51, "Ba": 26, "Sb": 15}}, {"branches": 6, "range_cm-1": [470, 577], "kinetic_energy_percent": {"O": 92}}, {"branches": 2, "range_cm-1": [586, 603], "kinetic_energy_percent": {"O": 98}}, {"branches": 12, "range_cm-1": [625, 738], "kinetic_energy_percent": {"O": 93}}], "zero_point_energy_meV_per_atom": 55.0, "vibrational_free_energy_meV_per_atom": {"50 K": 55, "100 K": 52, "200 K": 38, "298 K": 16, "600 K": -89, "1000 K": -286}, "vibrational_entropy_J_per_K_mol_atoms": {"50 K": 2.6, "100 K": 8.0, "200 K": 17.8, "298 K": 25.3, "600 K": 40.8, "1000 K": 53.1}, "isochoric_heat_capacity_J_per_K_mol_atoms": {"50 K": 5.2, "100 K": 10.8, "200 K": 17.2, "298 K": 20.4, "600 K": 23.5, "1000 K": 24.4}, "isochoric_specific_heat_at_298_K_J_per_g_K": 0.358, "mean_on_site_force_constant_N_per_m": {"Ba": 84, "Mn": 144, "Sb": 608, "O": 176}, "rms_displacement_along_one_axis_at_298_K_Å": {"Ba": 0.092, "Mn": 0.074, "Sb": 0.064, "O": 0.105}, "rms_displacement_along_one_axis_at_0_K_Å": {"Ba": 0.038, "Mn": 0.041, "Sb": 0.03, "O": 0.063}, "rms_displacement_by_axis_at_298_K_Å": {"Ba": {"a": 0.089, "b": 0.088, "c": 0.1}, "Mn": {"a": 0.074, "b": 0.074, "c": 0.072}, "Sb": {"a": 0.065, "b": 0.066, "c": 0.061}, "O": {"a": 0.106, "b": 0.108, "c": 0.103}}}, "structure": {"cell": {"a": 5.917, "b": 10.242, "c": 14.63, "beta": 90.76}, "sites": [["Ba", "4e", 0, 0.0014, 0.25], ["Ba", "8f", 0.0052, 0.333, 0.5889], ["Mn", "4a", 0, 0, 0], ["Sb", "8f", 0.0087, 0.3337, 0.1526], ["O", "4e", 0, 0.4813, 0.25], ["O", "8f", 0.0188, 0.171, 0.0858], ["O", "8f", 0.2245, 0.4144, 0.4219], ["O", "8f", 0.2209, 0.2602, 0.2555], ["O", "8f", 0.2382, 0.0855, 0.9076]], "relaxed_in": "r²SCAN+U (U = 1.7 eV on Mn)", "starting_structure": "a calculated one from the Materials Project"}, "ground_state": {"method": "r²SCAN+U", "program": "dft", "energy_above_hull_meV_per_atom": 0, "magnetic_order": "antiferromagnetic"}, "notes_on_the_results": {"notes": ["The optical frequencies at Γ are without the shift of the longitudinal modes, which takes none above the highest.", "The zone's boundary is listed only where a wave doubles the cell. The softest mode there has 47% of its kinetic energy on Ba, 25% on Sb and 21% on O. O moves furthest.", "The forces are those of its calculated antiferromagnetic order at 0 K.", "The remaining notes are on the crystal's structure and ground state.", "A non-collinear magnetic order, of which none was calculated, is likely to be lower."]}, "run_times": {"this_property": ["r²SCAN+U single point, 219 runs (spin-polarised): from 30 s (60 atoms, 32 k-points) to 3.5 min (120 atoms, 16 k-points) on 16 vCPUs, summing to 6.2 h.", "PBEsol+U single point, 2 runs (60 atoms, spin-polarised): 23 s (12 k-points) and 52 s (48 k-points) on 16 vCPUs (AMD EPYC).", "PBEsol+U relaxation (60 atoms, 12 k-points, spin-polarised, 8 steps): 39 s on 16 vCPUs (AMD EPYC).", "PBEsol+U single point with band energies, 2 runs (60 atoms, 48 k-points, spin-polarised): 62 s (bands at 5 k-points) and 1.8 min (bands at 46 k-points) on 16 vCPUs (AMD EPYC).", "PBEsol+U DFPT permittivity and Born charges with their ground state (60 atoms, 24 k-points, further k-points of its own for the field's response, spin-polarised): 4.5 min on 16 vCPUs (AMD EPYC).", "phonopy, phonon spectrum and thermal properties from given force constants (30 atoms): 9 s on 4 vCPUs (AMD EPYC).", "phonopy, phonon density of states from given force constants (30 atoms): 5 s on 4 vCPUs (AMD EPYC).", "phonopy, phonon dispersion from given force constants (30 atoms): 2 s on 4 vCPUs (AMD EPYC).", "Together these used 101 vCPU-hours."]}}